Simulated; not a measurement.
{"compound": "Fe(C8H18N3)2(tmeda)", "formula": "C22H52FeN8", "g_per_mol": 484.6, "ligands_with_charges_guessed_from_their_bond_lengths": {"C8H18N3": "CC(C)(C)N=N[N-]C(C)(C)C, bound by 2 N", "tmeda": "CN(C)CCN(C)C, bound by 2 N"}, "crystal": "The start is a measured structure (at 150 K, Soussi et al., 2017, doi:10.1039/C7DT02755A; COD 7044129). As it's used here, it's in C2/c and is made of molecules, with 2 C22H52FeN8 in a primitive cell.", "method": "Plane-wave PAW DFT in VASP 6.6.1, at 520 eV, without spin–orbit coupling. rev-vdW-DF2 relaxed the crystal, with its cell and in its starting symmetry unless a mode at Γ proved clearly unstable, and the free molecule. r²SCAN-D4, r²SCAN+rVV10 and, in all but the dearest crystals, PBE0-D4 are single points on those structures. The compound is taken to stay this crystal and to evaporate whole: melting, other crystal forms, the loss of a ligand and decomposition weren't calculated, so a value doesn't show that it can be sublimed. Each molecule is in a cube that keeps it over 9 Å from its images, with a dipole correction. The crystal's k-mesh is 2×2×1 for its energies, in a primitive cell of 9.5×9.5×18.1 Å, and repeats over at least 10.5 Å for its relaxation. PBE0's exact exchange is cut off at 7 Å in both phases. No larger or smaller molecule was tried in the vapour. Its vibrations weren't calculated, so it has no vapour pressure, and the crystal's stability is untested.", "known_errors": ["In a check against measurements, rev-vdW-DF2 met our marks for enthalpies and temperatures, but missed our mark for changes between like compounds. They're mostly halides, carbonyls, cyclopentadienyls and β-diketonates, with no amide or alkoxide. Some vibrations, single points and gases' shapes were redone after its first scores.", "On 69 measured crystals the enthalpy's mean error was 13% in rev-vdW-DF2, 13% in r²SCAN-D4, 19% in r²SCAN+rVV10 and 11% in PBE0-D4, with biases of +8%, +3%, +17% and +3%. Part of that is the measurements', as two of one compound differ by 13% on average, in the 39 that have several. In rev-vdW-DF2 the change between 92 like pairs was off by 14 kJ/mol (81% of its mean size), with the right sign in 40 of the 53 changes of 10 kJ/mol or more.", "On 29, the kelvins at which a measured pressure is reached were off by 8%, 12%, 8% and 12%, in that order of methods, and the pressures by a mean 1.0, 1.6, 1.0 and 1.7 powers of ten. For the 16 metal-organics, hypothetical packings included, log10 of the calculated pressure over the measured one averaged +1.2, +1.9, +0.1 and +2.4, and 9 M(acac)3's entropies of sublimation were 12 to 20% too high, which r²SCAN+rVV10's high enthalpies offset.", "Hypothetical packings were off by 24% in 25 enthalpies and 15% in 6 temperatures, in rev-vdW-DF2. The worst temperature, ZrBr4's, was off by -44%.", "A second DFT program, our DFT code, repeated 44 early crystals' static energies on the same structures. It differed by a mean 1.5% in r²SCAN+rVV10, but was always lower in rev-vdW-DF2: by 4 to 7% for compounds with carbon, and by up to 18% for halides.", "In small crystals, 680 eV (six tested) or finer grids (five) moved the static energies by 0.6% at most. Another 3 Å on the least vacuum and the mesh's least repeat (eleven) moved them by up to 0.3%, or 2% in SbI3. A larger cell for the vibrations moved six crystals' entropies by up to 1.6%, and their lowest optical modes by up to 7%, but in 39 whose first cell had forces of over 0.04 eV/Å it moved the entropy by up to 6%, and in 17 of those a low mode by 10 to 58%. ", "For a random 30 early molecules of over 35 atoms, a longer search of the gas's shapes, from another seed, gained at most 0.6 kJ/mol (0.3% of the static energy). "], "spin": {"net_unpaired_electrons": "4", "about": "The lowest that was found in r²SCAN, for the molecule in its starting shape. It's held in both phases, with the crystal's molecules parallel.", "others_in_kJ_per_mol_above_it": {"2": 78, "0": 132}}, "sublimation": [{"change": "Fe(C8H18N3)2(tmeda), crystal → Fe(C8H18N3)2(tmeda), gas", "static_energy_kJ_per_mol": {"rev-vdW-DF2": 140.9, "r²SCAN-D4": 122.5, "r²SCAN+rVV10": 147.2, "PBE0-D4": 113.6, "range": "33.6 kJ/mol, 26% of their mean size"}, "enthalpy_at_298_K_kJ_per_mol_guessed_as_2RT_less": {"rev-vdW-DF2": 136.0, "r²SCAN-D4": 117.5, "r²SCAN+rVV10": 142.2, "PBE0-D4": 108.6, "range": "33.6 kJ/mol, 27% of their mean size"}}], "parts_of_the_first_static_energy_kJ_per_mol": {"parting_the_rigid_molecules_in_rev-vdW-DF2": 149.5, "their_relaxing_in_the_gas_in_rev-vdW-DF2": -8.6, "the_D4_term_of_r²SCAN-D4": 88.9, "the_D4_term_of_PBE0-D4": 133.5}, "in_rev-vdW-DF2": {"mean_bonds_Å": {"measured": {"Fe–N": 2.263}, "relaxed_crystal": {"Fe–N": 2.246}, "gas": {"Fe–N": 2.313}}, "crystal": {"density_g_per_cm3": 1.155, "short_contacts_between_molecules_Å": {"H···H": 2.09, "C···H": 2.89, "C···C": 3.57}, "space_group": "C2/c", "hall_symbol": "-C 2yc", "cell_Å_and_degrees": [9.414, 16.579, 18.098, 90.0, 99.497, 90.0], "fractional_sites": "Fe 0.0000 0.0673 0.2500; N 0.9144 0.1459 0.1240; N 0.0416 0.1438 0.1661; N 0.8253 0.0965 0.1484; N 0.4131 0.4556 0.3107; C 0.1726 0.1725 0.0616; C 0.0885 0.2863 0.1356; C 0.2850 0.1942 0.1959; C 0.6211 0.1841 0.0886; C 0.6951 0.0639 0.0211; C 0.5795 0.0451 0.1350; C 0.1456 0.1991 0.1395; C 0.6819 0.0978 0.0988; C 0.2608 0.4646 0.3186; C 0.4980 0.4446 0.3861; C 0.4282 0.3844 0.2638; H 0.0740 0.1796 0.0200; H 0.2594 0.2085 0.0440; H 0.2050 0.1085 0.0623; H 0.1657 0.3275 0.1150; H 0.9849 0.2901 0.0973; H 0.0720 0.3066 0.1917; H 0.3672 0.2343 0.1790; H 0.2644 0.2115 0.2518; H 0.3282 0.1324 0.1997; H 0.5154 0.1835 0.0517; H 0.6946 0.2232 0.0633; H 0.6066 0.2099 0.1428; H 0.7742 0.0994 0.9963; H 0.7303 0.0003 0.0248; H 0.5904 0.0670 0.9834; H 0.4721 0.0446 0.1000; H 0.5684 0.0684 0.1908; H 0.1184 0.4823 0.1410; H 0.7498 0.0164 0.3550; H 0.2208 0.4098 0.3439; H 0.1953 0.4753 0.2635; H 0.4584 0.3915 0.4140; H 0.4884 0.4990 0.4197; H 0.6123 0.4361 0.3827; H 0.4160 0.3281 0.2953; H 0.3390 0.3854 0.2160"}, "gas": {"Fe(C8H18N3)2(tmeda)": {"search": "The learned potential OrbMol-v2 relaxed 32 shaken starts, with any groups turned, and no other isomer tried. DFT relaxed the shape that it has in the crystal's start, and the potential's lowest. They ended within 0.3 kJ/mol.", "ligand_atoms_at_bonding_distance": "Fe has 5 N", "dipole_D_in_r²SCAN": 4.62, "structure_Å": "Fe 0.058 -0.407 0.181; N 1.394 2.086 -0.327; N -2.494 -0.767 0.491; N 0.779 1.399 0.619; N 1.596 1.450 -1.421; N -1.947 0.025 -0.382; N -1.562 -1.362 1.201; N 0.316 -1.920 -1.463; N 2.203 -1.468 0.806; C 1.915 2.564 2.491; C -0.200 3.504 1.508; C -0.269 1.368 2.809; C 1.476 3.562 -2.736; C 3.685 2.725 -1.861; C 2.495 1.473 -3.676; C -3.788 -0.052 -2.045; C -3.807 1.643 -0.192; C -2.081 1.807 -2.005; C -2.971 -1.400 3.240; C -3.030 -3.328 1.628; C -0.978 -2.892 2.996; C 0.564 2.214 1.847; C 2.311 2.315 -2.411; C -2.913 0.843 -1.154; C -2.140 -2.240 2.253; C 0.038 -1.281 -2.763; C -0.606 -3.059 -1.290; C 2.391 -1.831 2.215; C 3.293 -0.558 0.415; C 1.723 -2.378 -1.442; C 2.209 -2.675 -0.034; H 2.546 3.114 1.777; H 1.769 3.188 3.387; H 2.450 1.650 2.797; H -0.407 4.079 2.425; H 0.386 4.131 0.821; H -1.159 3.262 1.025; H -0.423 1.910 3.756; H -1.253 1.135 2.375; H 0.236 0.415 3.038; H 1.975 4.176 -3.504; H 1.337 4.173 -1.831; H 0.483 3.272 -3.113; H 3.565 3.302 -0.932; H 4.296 1.835 -1.639; H 4.231 3.342 -2.593; H 3.074 2.029 -4.429; H 1.522 1.211 -4.121; H 3.035 0.539 -3.449; H -4.350 -0.769 -1.428; H -4.506 0.556 -2.621; H -3.173 -0.619 -2.762; H -4.487 2.303 -0.756; H -4.408 0.964 0.430; H -3.191 2.267 0.474; H -2.740 2.468 -2.588; H -1.434 2.426 -1.365; H -1.429 1.260 -2.703; H -3.393 -2.038 4.033; H -3.797 -0.902 2.712; H -2.345 -0.628 3.712; H -3.460 -3.971 2.413; H -3.851 -2.868 1.060; H -2.447 -3.965 0.945; H -1.354 -3.553 3.792; H -0.335 -2.127 3.458; H -0.366 -3.499 2.309; H -1.028 -1.028 -2.813; H 0.287 -1.968 -3.598; H 0.629 -0.360 -2.835; H -0.494 -3.776 -2.129; H -1.637 -2.685 -1.263; H -0.407 -3.576 -0.343; H 2.303 -0.929 2.839; H 3.395 -2.277 2.387; H 1.627 -2.551 2.525; H 4.277 -1.068 0.498; H 3.141 -0.188 -0.605; H 3.284 0.317 1.077; H 1.840 -3.280 -2.079; H 2.332 -1.578 -1.890; H 3.229 -3.119 -0.085; H 1.558 -3.424 0.445"}}}, "doubts": ["Some of these results are doubtful; see the notes after them."], "notes_on_the_results": {"doubts": ["In the gas the longest Fe–N is over 15% longer than in the crystal, so the molecule's own bonding changes as it leaves. Its mean bonds are still over the crystal's bonded pairs."]}, "run_times": ["r²SCAN single point on a molecule, to choose its spin, in VASP, 3 runs (83 atoms): 98 to 271 s each on 32 vCPUs (AMD EPYC).", "rev-vdW-DF2 relaxation of a crystal and its cell in VASP (166 atoms): 4,179 s on 16 vCPUs (AMD EPYC).", "single points on a crystal, up to r²SCAN+rVV10, in VASP (166 atoms): 2,588 s on 16 vCPUs (AMD EPYC).", "single points on a crystal, up to PBE0, in VASP (166 atoms): 13,534 s on 32 vCPUs (AMD EPYC).", "rev-vdW-DF2 single point on a molecule in its crystal's shape, in VASP (83 atoms): 1,928 s on 32 vCPUs (AMD EPYC).", "a search of a molecule's shapes, with the learned potential OrbMol-v2 (83 atoms): 239 s on 8 vCPUs (Intel Xeon).", "rev-vdW-DF2 relaxation of a molecule in VASP, 2 runs (83 atoms): 5,522 to 7,892 s each on 32 vCPUs (AMD EPYC).", "single points on a molecule, up to r²SCAN+rVV10, in VASP (83 atoms): 1,879 s on 32 vCPUs (AMD EPYC).", "single points on a molecule, up to PBE0, in VASP (83 atoms): 6,032 s on 32 vCPUs (AMD EPYC)."]}